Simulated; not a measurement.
{"fragment": "CH", "formula": "CH", "covered_by": "O*, 12 in the cell, or 10.7 a nm²", "face": "Mo(110)", "about": "Part of a network of reactions for the thermal atomic layer deposition of Mo on itself. The slab was cut from the crystal at rev-vdW-DF2's lattice (a = 3.149 Å), and is 6.7 Å thick, with its lowest 50% of atoms held. In rev-vdW-DF2's tests of this slab with Cl, CO and an adatom, a finer k-mesh than the energies' moved an energy of adsorption by up to 0.03 eV (1.5%), a wider cell (where the site was the same) by 0.02 eV (0.8%), and more held layers by 0.02 eV (0.9%), where the percentages are of those energies' mean size. ", "method": "Plane-wave PAW DFT in our DFT code. rev-vdW-DF2 made the structures and vibrations, from starts that learned potentials proposed, and r²SCAN+rVV10, optB88-vdW and RPBE are single points on those structures. optB88-vdW is close kin to rev-vdW-DF2, so their agreement shows little. RPBE has no dispersion, so it binds large fragments too weakly, to the slab and to each other. A star marks what is adsorbed. Energies are electronic, with no zero-point energy unless they say so. PET-MAD ran with D3 dispersion. The slab is Mo64, with its lowest 32 atoms held, in a cell of 1.12 nm² by 22.5 Å, with a dipole correction. Its k-mesh is 2×2 shifted for structures and 3×3 for energies, which are extrapolated from a Gaussian smearing of 0.2 eV. Each energy had a search for lower electronic states. rev-vdW-DF2's also tested for a magnet, and the other methods have spin only where it found one. In a bond or a structure the slab's atoms are marked (s) and the layer's (l), and z is from the slab's highest atom under the layer alone. Atoms count as bonded within 1.22 times the sum of their covalent radii plus 0.1 Å, and hollows of different stacking aren't told apart. Wavenumbers are with the slab held still, so by the reduced mass the stretch of a bond to one of its atoms is too low, by up to about half where that atom is much the lighter. The layer is held still too, so the stretch of a heavy atom's bond to one of its light atoms can be several times too low. The layer's copies are spectators, and whatever the equation names is added to them. Every structure has that same count, which stay whole on the slab but are arranged anew, and its energy is taken against the layer alone, as its own search arranged it, which needn't be the lowest way. What is added can squeeze the spectators into the rest of a small cell, which can cost more than on a wide face at this coverage. Only a metal atom that is added, bare or in a complex, may bond to spectators, and not if one of its ligands is their like. Any other bond to one counts as another species, and so as another step. Whether such a layer would form, or last at a process's temperature, isn't tested here.", "the_layer_alone_in_rev-vdW-DF2": {"copies_by_their_bonds": {"O to 3 Mo": 11, "O to 4 Mo": 1}}, "known_errors": ["Against 9 binding energies of H, O and small molecules on Ru, Rh and Ir, derived from measurements, the mean absolute error was 0.33 eV (29% of the mean size) in rev-vdW-DF2, 0.49 (43%) in r²SCAN+rVV10, 0.33 (29%) in optB88-vdW and 0.29 (25%) in RPBE. In rev-vdW-DF2, all of them were too strong. RPBE's error is mostly that of NH₃ and two alkanes, which it binds too weakly or not at all. In rev-vdW-DF2, 7 differences between them of over 0.2 eV (0.61 on average) were 25% off, and 100% had the right sign. So rev-vdW-DF2 missed our pass mark (0.2 eV and 25%, with differences under 50% off and 85% right in sign). Trends between faces are barely tested. No measured case had a halogen, a precursor or a large ligand, or was on Mo or a compound.", "That check is of clean faces. Among spectators only two values were checked, water's binding among O on Ru and CO's barrier to burning among O on Rh (with 0.44 of a layer, against the measured 0.5), and the mean absolute error was 0.18 eV (20% of the mean size) in rev-vdW-DF2, 0.33 (37%) in r²SCAN+rVV10, 0.18 (21%) in optB88-vdW and 0.27 (30%) in RPBE. These are too few for a pass.", "A lower arrangement may exist. A fragment that is no step's reactant has seldom had such a start.", "Of 161 random states and tops on covered faces, a search twice as long from another seed found one lower by over 0.1 eV for 29 (18%), by 1.12 eV at most, and only a higher one for 25. It found one for 1 of the 2 that had none.", "In 14 random cases with no spin in the narrower cells, VASP's r²SCAN+rVV10 gave the saddles' heights over their two ends within 0.008 eV of this program's on average (1.0% of their mean size), and 0.04 eV at worst."], "search": "The learned potential PET-MAD relaxed 56 starts, and then 32 changes to the lowest. Some were set aside, as it bonded to a spectator (8 starts). Another learned potential relaxed the lowest again. DFT relaxed 5 of the proposed structures.", "reaction": "CH4(g) → CH* + 1.5 H2(g)", "its_energy_eV": {"covered": {"rev-vdW-DF2": 0.6, "r²SCAN+rVV10": 0.67, "optB88-vdW": 0.69, "RPBE": 1.08, "range": "0.48 eV, 63% of their mean size (0.09 eV without RPBE)", "signs": "agree"}, "clean": {"rev-vdW-DF2": 0.17, "r²SCAN+rVV10": 0.16, "optB88-vdW": 0.21, "RPBE": 0.54}}, "rise_from_the_clean_face_eV": {"rev-vdW-DF2": 0.42, "r²SCAN+rVV10": 0.52, "optB88-vdW": 0.48, "RPBE": 0.54, "range": "0.12 eV, 24% of their mean size (0.10 eV without RPBE)", "signs": "agree"}, "in_rev-vdW-DF2": {"bonded": "C to 4 Mo", "bonded_on_the_clean_face": "C to 4 Mo", "bonds_to_the_slab_Å": {"C1–Mo(s)": [2.1, 2.1, 2.25, 2.3]}, "own_bonds_Å": {"C1–H2": 1.11}, "bader_charge_e": -0.93, "bader_charges_e": {"C1": -1.02, "H2": 0.08}, "work_function_eV": {"the_layer_alone": 5.94, "with_it": 5.98}, "wavenumbers_cm-1": "380 484 520 710 736 2908", "to_the_nearest_spectators_Å": ["C1–O(l) 3.03", "C1–O(l) 3.20", "C1–O(l) 3.25"], "structure_Å": "C1 0.00 0.00 0.94; H2 0.00 -0.06 2.04; Mo(s) -1.00 -1.51 -0.12; Mo(s) -1.67 1.14 -0.04; Mo(s) 1.70 -1.09 -0.15; Mo(s) 1.03 1.49 -0.13; O(l) 1.17 -2.80 0.91; O(l) -3.18 0.35 1.10; O(l) -1.47 2.90 1.04"}, "run_times": ["a search for a fragment's layers with the learned potential PET-MAD (89 atoms): 1,288 s on 16 vCPUs (AMD EPYC).", "anneals by molecular dynamics, and relaxations with a learned potential, and not DFT (76 atoms): 125 s on one shared H100.", "relaxations with a learned potential, and not DFT, 2 runs (76 to 78 atoms): 1 to 2 s each on one shared H100.", "rev-vdW-DF2 relaxation of a slab in our DFT code, 10 runs (76 to 78 atoms): 40 to 210 s each on 16 vCPUs (AMD EPYC, Intel Xeon).", "rev-vdW-DF2 single point on a slab in our DFT code, with a search for lower electronic states, 3 runs (76 to 78 atoms): 17 to 1,159 s each on 16 vCPUs (AMD EPYC, Intel Xeon).", "a search for a fragment's poses with the learned potential PET-MAD (66 atoms): 46 s on 16 vCPUs (AMD EPYC).", "a search for a fragment's poses among spectators with the learned potential PET-MAD (78 atoms): 179 s on 16 vCPUs (Intel Xeon).", "r²SCAN+rVV10 single point on a slab in our DFT code, with a search for lower electronic states, 2 runs (76 to 78 atoms): 117 to 174 s each on 16 vCPUs (AMD EPYC).", "optB88-vdW single point on a slab in our DFT code, with a search for lower electronic states, 2 runs (76 to 78 atoms): 35 to 143 s each on 16 vCPUs (AMD EPYC, Intel Xeon).", "RPBE single point on a slab in our DFT code, with a search for lower electronic states, 2 runs (76 to 78 atoms): 31 to 127 s each on 16 vCPUs (AMD EPYC, Intel Xeon).", "rev-vdW-DF2 force constants of an adsorbate by finite differences in our DFT code (78 atoms): 192 s on 16 vCPUs (AMD EPYC)."]}